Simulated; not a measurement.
{"formula": "TlNpGeO5", "space_group": "C2/c", "property": "magnetic ground state among collinear orders", "method": {"name": "r²SCAN", "program": "dft", "known_error": "On compounds of Ce, Yb and the actinides in our tests, it told rightly whether a magnet has a net moment or is an antiferromagnet in 29 of 41, and gave moments to 30 of 43 that have no magnetic order."}, "notes": ["The moments are spins alone, and a site's is that within a sphere whose radius is about 0.4 of its atom's shortest bond.", "The values with spin–orbit coupling rest on a further run, with no atom moved and the spins started along c. All the others leave it out. A small change in an actinide's spin doesn't show that the coupling matters little.", "A partly filled 5f shell has several states in r²SCAN, and a calculation can end in one that is up to 0.1 eV per atom above the lowest, with another gap and another ranking of the magnetic orders.", "The moments on neptunium are the spins alone, without the orbital moment, which opposes the spin and is usually as large or larger. The real moments on neptunium, and their order, may be quite different, or they may vanish.", "r²SCAN puts the filled 5f levels of neptunium too high and the empty ones too low, so the real gap may be much wider than r²SCAN's, as it was by 1.5 to 2 eV in our tests of three dioxides.", "The ground state's band edges weren't searched for again with spin–orbit coupling, so its gap with that may be too wide. The ground state's two gaps alone don't show whether spin–orbit coupling has inverted the bands.", "With spin–orbit coupling a gap in r²SCAN is usually too narrow, unless the bands are inverted, so it needn't be nearer the real one than the gap without."], "caution": "Some of these results are doubtful; see the notes after them.", "values": {"magnetic_order": "antiferromagnetic", "kind_of_order_is_decided_in_this_method": true, "net_moment_μB_per_formula_unit": 0.0, "site_moments_μB": {"Np": [1.8, -1.8]}, "with_spin_orbit": {"sizes_of_spin_moments_μB": {"Np": 1.68}}, "without_it_on_the_same_k_points": {"sizes_of_spin_moments_μB": {"Np": 1.8}}, "list_of_orders": [{"order": "the ground state's order (spins opposed in all of the Np–Np pairs at 3.97 Å and half at 6.15 Å)", "energy_meV_per_magnetic_atom": -8.0}, {"order": "spins opposed in all of the Np–Np pairs at 3.97 Å and none at 6.15 Å", "energy_meV_per_magnetic_atom": -7.6}, {"order": "spins opposed in all of the Np–Np pairs at 3.97 Å and all at 6.15 Å", "energy_meV_per_magnetic_atom": -7.3}, {"order": "spins opposed in half of the Np–Np pairs at 3.97 Å and none at 6.15 Å", "energy_meV_per_magnetic_atom": -3.2}, {"order": "parallel spins", "energy_meV_per_magnetic_atom": 0}]}, "structure": {"cell": {"a": 7.375, "b": 9.851, "c": 7.943, "beta": 115.68}, "sites": [["Tl", "4e", 0, 0.333, 0.25], ["Np", "4a", 0, 0, 0], ["Ge", "4e", 0, 0.6899, 0.25], ["O", "4e", 0, 0.0608, 0.25], ["O", "8f", 0.0832, 0.206, 0.6162], ["O", "8f", 0.1976, 0.4182, 0.895]], "relaxed_in": "r²SCAN", "starting_structure": "a calculated one from the Alexandria database"}, "ground_state": {"method": "r²SCAN", "program": "dft", "energy_above_hull_meV_per_atom": 62}, "notes_on_the_results": {"notes": ["By their coarse meshes of k-points, the list's energies can be several meV off.", "Spins are opposed in all of the Np–Np pairs at 3.97 Å. The spins form alternating (1 1 −2) layers, 3.7 Å apart. The pairs that O bridges at over 140° are Np–O–Np at 3.97 Å (146°), all opposed.", "This is the lowest state found from nine collinear starts. The list's distances and energies, per Np, are from rougher runs with fewer k-points, on the structure relaxed from parallel spins. With the full k-points, and relaxed only where that promised a gain, this state lies 8.0 meV per Np below parallel spins. Relaxing this order promised next to no gain, so its structure is the one to which the parallel start relaxed. The list leaves out further states, from −2.4 up."]}}